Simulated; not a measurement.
{"formula": "EuHg3", "space_group": "P6_3/mmc", "property": "vacancy", "of": {"defect": "Eu vacancy", "charge": 0}, "method": {"name": "r²SCAN supercell, relaxed in a fixed cell", "program": "dft", "known_error": "In 25 pure metals the vacancy's energy was 0.3 eV from the measured one on average and up to 1.1 eV off; no alloy or metallic compound was checked, and of magnetic compounds only two oxides, whose O vacancies were 0.3 and 0.9 eV too high."}, "notes": ["It is in an antiferromagnetic supercell of 48 atoms that repeats every 10.2 Å.", "Without a U, a semilocal functional misjudges the 4f shell of Eu. So a vacancy that changes the number of 4f electrons may be 1 eV or more off, and in an oxide one that adds to them is probably too cheap.", "In the compound the chemical potential of Eu is at most its element's, and wherever it is lower, the vacancy costs less by as much.", "The values leave out spin–orbit coupling.", "The remaining notes are on the crystal's structure and ground state.", "r²SCAN puts Eu's filled 4f levels too high, which narrows the gap of a compound of divalent Eu or closes it, and its volume can be 5% too small.", "r²SCAN can choose the wrong magnetic order in a metal."], "structure": {"cell": {"a": 6.841, "c": 5.122}, "sites": [["Eu", "2c", "1/3", "2/3", 0.25], ["Hg", "6h", 0.8407, 0.6814, 0.25]], "relaxed_in": "r²SCAN", "starting_structure": "a calculated one from the Materials Project"}, "values": {"formation_energy_with_its_atom_put_in_its_element_eV": 2.13, "the_same_with_no_atom_moved_eV": 2.34, "element_as": "distorted bcc Eu (space group Cmme, antiferromagnetic in r²SCAN)", "change_of_net_moment_muB": 7.3}, "ground_state": {"method": "r²SCAN", "program": "dft", "energy_above_hull_meV_per_atom": 0, "magnetic_order": "antiferromagnetic"}, "notes_on_the_results": {"notes": ["Relaxing moves the nearest atoms: 12 Hg by 0.06 to 0.25 Å inwards.", "A learned potential (PET-OMat) gave DFT its first guess, and found no other low minimum by pushing the atoms around this vacancy."]}, "run_times": {"this_property": ["The learned potential PET-OMat, relaxations of a supercell with a vacancy (47 atoms, 1 defect position): 23 s on 16 vCPUs (Intel Xeon).", "r²SCAN relaxation in a fixed cell, 2 runs (3×3×3 k-mesh, spin-polarised): 2.5 min (48 atoms, 3 steps) and 2.6 min (47 atoms, 4 steps) on 16 vCPUs (Intel Xeon).", "r²SCAN single point, 3 runs (spin-polarised): from 39 s (8 atoms, 900 k-points) to 13 min (47 atoms, 150 k-points) on 16 vCPUs (Intel Xeon), summing to 15 min.", "r²SCAN single point (8 atoms, 162 k-points, spin-polarised): 31 s on 4 vCPUs (Intel Xeon).", "Together these used 5.4 vCPU-hours.", "Its runs, timed or not, include those on the perfect crystal, but not any shared ones behind its element's energy."]}}